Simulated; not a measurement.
{"formula": "Na4P4O8N4H4·2H2O", "space_group": "C2/c", "property": "surface energy and band edges", "of": {"face": "(1 1 -1)", "termination": "H (out of PONH3), with OH (out of NaO2NH2) at 0.78 Å, H (out of NaO2H) at 1.05 Å, O at 1.57 Å, NaO2 (out of NaO2H) at 1.85 Å, NaONH (out of NaO2NH2) at 2.20 Å, PH at 2.61 Å, Na at 2.83 Å, PONH2 (out of PONH3) at 3.00 Å and NaPO at 3.19 Å beneath it as cut"}, "method": {"name": "r²SCAN on a slab, with HSE06 for the band edges that are marked so", "program": "dft", "known_error": "In our tests on ten faces, ionisation energies were on average 0.4 eV off in HSE06 and 0.8 in r²SCAN, and up to 1.1 and 1.7 too low (MgO), and seven faces' affinities 0.3 and 0.4 eV off on average, and up to 0.9 and 1.2; the surface energy is untested."}, "notes": ["The band edges are the crystal's own, and leave out the face's states in the gap.", "The cut isn't flat, but goes round some atoms.", "The cut breaks 6.1 Na–O (2.29 to 2.36 Å) bonds per nm², besides 9.2 H···O (1.71 to 2.05 Å) hydrogen bonds, for the two new faces together.", "The slab is bare and stoichiometric. A learned potential (PET-OMat) chose its cut and starting positions, from which r²SCAN relaxed it, with its middle held. A reconstruction may have been missed.", "The remaining notes are on the crystal's structure and ground state.", "The gap in r²SCAN is typically 20 to 30% too narrow, by our tests."], "caution": "Some of these results are doubtful; see the notes after them.", "values": {"surface_energy_J_per_m2": 0.36, "ionisation_energy_eV": 6.03, "electron_affinity_eV": 0.68, "ionisation_energy_hse06_eV": 6.78, "electron_affinity_hse06_eV": 0.35, "gap_at_face_eV": 4.94, "filled_surface_states_above_valence_top_eV": 0.2, "empty_surface_states_below_conduction_bottom_eV": 0.22, "tensile_surface_stress_averaged_over_directions_N_per_m": 0.0, "outer_atoms_move_out_from_slab_middle_A": {"H": 0.2}}, "structure": {"cell": {"a": 22.196, "b": 5.136, "c": 15.615, "beta": 134.16}, "sites": [["Na", "8f", 0.0962, 0.1573, 0.1051], ["Na", "8f", 0.2455, 0.4267, 0.0949], ["P", "8f", 0.0544, 0.3363, 0.4224], ["P", "8f", 0.1191, 0.4618, 0.312], ["O", "8f", 0.0226, 0.086, 0.4287], ["O", "8f", 0.1163, 0.4933, 0.536], ["O", "8f", 0.1541, 0.2897, 0.8827], ["O", "8f", 0.1718, 0.3124, 0.301], ["O", "8f", 0.2069, 0.1438, 0.7136], ["N", "8f", 0.0256, 0.462, 0.6755], ["N", "8f", 0.0988, 0.2567, 0.3724], ["H", "8f", 0.0127, 0.2687, 0.6554], ["H", "8f", 0.1063, 0.0627, 0.3678], ["H", "8f", 0.1734, 0.2869, 0.6562], ["H", "8f", 0.2496, 0.1158, 0.7122]], "relaxed_in": "r²SCAN", "starting_structure": "a calculated one from the Materials Project", "slab": {"atoms": 300, "thickness_A": 24.4, "surface_cell": {"a": 11.39, "b": 11.49, "gamma": 88.2}}}, "ground_state": {"method": "r²SCAN", "program": "dft", "energy_above_hull_meV_per_atom": 37, "magnetic_order": "none"}, "notes_on_the_results": {"notes": ["The lowest of the face's empty states lies only 0.90 eV under the vacuum level, and so may reach well outside the face."]}, "run_times": {"this_property": ["The learned potential PET-OMat, first guess at the structure, which DFT may not use (60 atoms): 12 s on 4 vCPUs (Intel Xeon).", "The learned potential PET-OMat, screening and relaxations of candidate slabs, 5 runs: from 8 s (at most 128 atoms) to 25 min (at most 200 atoms, 9 faces) on 16 vCPUs, summing to 46 min.", "r²SCAN relaxation in a fixed cell, 8 runs (cell with vacuum): from 78 s (120 atoms, 8 k-points, 7 steps) to 6.4 min (300 atoms, 4 k-points, 11 steps) on 16 vCPUs, summing to 19 min.", "r²SCAN single point, 15 runs: from 10 s (60 atoms, 32 k-points) to 2.6 min (300 atoms, 4 k-points, cell with vacuum) on 16 vCPUs, summing to 11 min.", "r²SCAN single point with band energies, 6 runs: from 9 s (60 atoms, 24 k-points, bands at 1 k-point) to 6.9 min (300 atoms, 4 k-points, bands at 14 k-points, cell with vacuum) on 16 vCPUs, summing to 14 min.", "HSE06 single point (60 atoms, 16 k-points): 23 s on 32 vCPUs (AMD EPYC).", "HSE06 single point, 4 runs (cell with vacuum): from 1.8 min (120 atoms, 3 k-points) to 17 min (180 atoms, 4 k-points) on 16 vCPUs, summing to 23 min.", "Together these used 30 vCPU-hours.", "These runs were for 4 cuts of its faces together."]}}